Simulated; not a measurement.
{"formula": "WNiP2", "space_group": "P6_3/mmc", "property": "phonon spectrum", "method": {"name": "harmonic phonons by finite displacements in r²SCAN", "program": "The DFT code for the forces and phonopy 4.13 for the interpolation, with our own scripts for the force constants and sums", "known_error": "In our tests on crystals that r²SCAN makes metals without moments, the entropy at 298 K was typically 2% from the measured one and at worst 13% too low (13 crystals), the highest optical frequency at Γ, without any longitudinal shift, typically 4% and at worst 14% (14), and the zone's boundary wasn't tested."}, "notes": ["The force constants are from frozen waves at 8 distinct wavevectors, on a superlattice that is at least 13 Å across.", "The electrons are smeared by 0.15 eV, which weakens any anomaly that comes from the Fermi surface.", "The sums over the modes are given whether or not the crystal survives to each temperature, and leave out anharmonicity, thermal expansion and the electrons' part.", "The k-points can move a metal's low modes far: in our tests a denser mesh raised one by half in one metal, and made a large imaginary one real in another.", "An instability that the Fermi surface causes between the calculated wavevectors could be missed, as could a weak one to a uniform strain.", "The Debye temperature is that of a Debye spectrum with the same mean frequency, and can lie far from the usual one, which rests on the sound waves.", "The dispersion's lines are in the reciprocal axes of the conventional cell, and run from Γ up to the wave that doubles the primitive cell. A point with * is interpolated, which is least sure for the lowest branches, and can make a real mode imaginary.", "The values leave out spin–orbit coupling."], "caution": "The crystal's structure or ground state is in some doubt; see the notes after the results.", "structure": {"cell": {"a": 3.331, "c": 11.174}, "sites": [["W", "2b", 0, 0, 0.25], ["Ni", "2a", 0, 0, 0], ["P", "4f", "1/3", "2/3", 0.1127]], "relaxed_in": "r²SCAN", "starting_structure": "a calculated one from the Materials Project"}, "values": {"has_imaginary_modes": false, "highest_frequency_cm-1": 435, "optical_frequencies_at_gamma_cm-1": [90, 90, 128, 128, 131, 157, 157, 207, 218, 321, 321, 328, 328, 344, 372, 377, 377, 379, 384, 385, 385], "frequencies_at_zone_boundary_cm-1": {"A": [57, 57, 57, 57, 88, 88, 146, 146, 146, 146, 212, 212, 324, 324, 324, 324, 359, 359, 382, 382, 382, 382, 382, 382], "M": [87, 101, 105, 124, 142, 158, 160, 173, 190, 198, 210, 221, 316, 331, 351, 352, 357, 358, 359, 364, 400, 409, 427, 435], "L": [98, 98, 113, 113, 152, 152, 167, 167, 195, 195, 214, 214, 321, 321, 349, 349, 360, 360, 361, 361, 405, 405, 431, 431]}, "dispersion_cm-1": {"(ζ, 0, 0)": {"ζ = 0": [0, 0, 0, 90, 90, 128, 128, 131, 157, 157, 207, 218, 321, 321, 328, 328, 344, 372, 377, 377, 379, 384, 385, 385], "ζ = 1/8*": [45, 57, 80, 99, 101, 102, 133, 157, 158, 163, 209, 215, 328, 331, 336, 341, 344, 365, 372, 374, 374, 381, 383, 393], "ζ = 1/4": [80, 100, 105, 112, 114, 124, 144, 163, 167, 184, 212, 213, 333, 338, 341, 349, 355, 365, 366, 366, 373, 378, 398, 409], "ζ = 3/8*": [90, 99, 117, 123, 129, 144, 154, 170, 190, 192, 210, 218, 321, 335, 346, 350, 354, 358, 364, 364, 390, 402, 418, 427], "ζ = 1/2": [87, 101, 105, 124, 142, 158, 160, 173, 190, 198, 210, 221, 316, 331, 351, 352, 357, 358, 359, 364, 400, 409, 427, 435]}, "(ζ, ζ, 0)": {"ζ = 0": [0, 0, 0, 90, 90, 128, 128, 131, 157, 157, 207, 218, 321, 321, 328, 328, 344, 372, 377, 377, 379, 384, 385, 385], "ζ = 1/6*": [99, 107, 110, 115, 115, 128, 153, 166, 172, 187, 210, 214, 327, 342, 347, 349, 355, 362, 368, 370, 375, 384, 399, 411], "ζ = 1/4": [98, 109, 138, 141, 143, 145, 167, 176, 184, 186, 205, 217, 316, 327, 356, 361, 363, 367, 370, 379, 385, 396, 404, 424], "ζ = 1/3*": [113, 113, 150, 150, 155, 165, 165, 168, 181, 181, 202, 217, 318, 318, 359, 359, 376, 381, 381, 382, 382, 384, 396, 424], "ζ = 1/2": [87, 101, 105, 124, 142, 158, 160, 173, 190, 198, 210, 221, 316, 331, 351, 352, 357, 358, 359, 364, 400, 409, 427, 435]}, "(0, 0, ζ)": {"ζ = 0": [0, 0, 0, 90, 90, 128, 128, 131, 157, 157, 207, 218, 321, 321, 328, 328, 344, 372, 377, 377, 379, 384, 385, 385], "ζ = 1/8*": [15, 15, 23, 87, 87, 128, 130, 130, 156, 156, 208, 217, 322, 322, 328, 328, 345, 371, 378, 378, 379, 384, 385, 385], "ζ = 1/4*": [30, 30, 46, 80, 80, 119, 135, 135, 154, 154, 209, 216, 322, 322, 327, 327, 349, 369, 379, 379, 380, 384, 384, 384], "ζ = 3/8*": [44, 44, 68, 69, 69, 105, 140, 140, 150, 150, 211, 214, 323, 323, 326, 326, 353, 364, 381, 381, 381, 383, 383, 383], "ζ = 1/2": [57, 57, 57, 57, 88, 88, 146, 146, 146, 146, 212, 212, 324, 324, 324, 324, 359, 359, 382, 382, 382, 382, 382, 382]}}, "density_of_states": {"bin_width_cm-1": 25, "percent_of_modes": [0, 0, 1, 5, 11, 8, 11, 7, 8, 0, 0, 0, 3, 9, 20, 10, 6, 1]}, "mean_frequency_cm-1": 259, "mean_frequency_by_element_cm-1": {"W": 152, "Ni": 187, "P": 348}, "debye_temperature_of_the_mean_frequency_K": 497, "widest_gap_cm-1": 94, "branch_groups": [{"branches": 12, "range_cm-1": [0, 221], "kinetic_energy_percent": {"Ni": 46, "W": 45}}, {"branches": 12, "range_cm-1": [315, 435], "kinetic_energy_percent": {"P": 91}}], "zero_point_energy_meV_per_atom": 48.2, "vibrational_free_energy_meV_per_atom": {"50 K": 48, "100 K": 46, "200 K": 34, "298 K": 14, "600 K": -90, "1000 K": -285}, "vibrational_entropy_J_per_K_mol_atoms": {"50 K": 1.4, "100 K": 6.1, "200 K": 16.2, "298 K": 24.2, "600 K": 40.3, "1000 K": 52.8}, "isochoric_heat_capacity_J_per_K_mol_atoms": {"50 K": 3.7, "100 K": 10.4, "200 K": 18.4, "298 K": 21.6, "600 K": 24.0, "1000 K": 24.6}, "isochoric_specific_heat_at_298_K_J_per_g_K": 0.283, "mean_on_site_force_constant_N_per_m": {"W": 317, "Ni": 133, "P": 231}, "rms_displacement_along_one_axis_at_298_K_Å": {"W": 0.054, "Ni": 0.07, "P": 0.061}, "rms_displacement_along_one_axis_at_0_K_Å": {"W": 0.027, "Ni": 0.041, "P": 0.042}, "rms_displacement_by_axis_at_298_K_Å": {"W": {"c": 0.047, "perpendicular to c": 0.057}, "Ni": {"c": 0.062, "perpendicular to c": 0.074}, "P": {"c": 0.066, "perpendicular to c": 0.058}}}, "ground_state": {"method": "r²SCAN", "program": "dft", "energy_above_hull_meV_per_atom": 0, "magnetic_order": "none"}, "notes_on_the_results": {"notes": ["The zone's boundary is listed only where a wave doubles the cell. The softest mode there has 65% of its kinetic energy on W, 18% on P and 17% on Ni, and moves the atoms mostly perpendicular to c.", "The remaining notes are on the crystal's structure and ground state.", "Learned potentials relaxed some other structures of this formula and put them higher, and DFT didn't calculate them, so one may still be lower."]}, "run_times": {"this_property": ["r²SCAN single point (8 atoms, 1,536 k-points): 19 s on 4 vCPUs (AMD EPYC).", "r²SCAN single point, 32 runs: from 30 s (8 atoms, 1,536 k-points) to 3.0 min (32 atoms, 384 k-points) on 16 vCPUs (AMD EPYC), summing to 52 min.", "phonopy, phonon spectrum and thermal properties from given force constants (8 atoms): 1 s on 4 vCPUs (AMD EPYC).", "phonopy, phonon density of states from given force constants (8 atoms): 2 s on 4 vCPUs (AMD EPYC).", "phonopy, phonon dispersion from given force constants (8 atoms): 2 s on 4 vCPUs (AMD EPYC).", "Together these used 14 vCPU-hours."]}}